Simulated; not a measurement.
{"formula": "C5H5CoN5O3", "space_group": "P-1", "property": "effective masses", "method": {"name": "r²SCAN+rVV10 without spin–orbit coupling or phonons, as the bare bands' conductivity masses, averaged over each edge's carriers at 300 K", "program": "The DFT code and BoltzTraP2 26.3.1", "known_error": "We have no test on magnets or on bands as narrow as its electrons' and holes', whose masses depend strongly on the functional, and whose real carriers often hop as small polarons."}, "notes": ["A carrier's mass is the harmonic mean over directions.", "The distance to the next band is the least at one k-point, among the states within 0.1 eV of the edge.", "The moments are held in their order, which a real crystal may have lost at 300 K. Another order, even of nearly the same energy, can halve or double a heavy mass.", "Values are capped at 50 mₑ. A heavier mass is only rough, and the interpolation's noise can make it far too light.", "The remaining notes are on the crystal's structure and ground state.", "r²SCAN makes azides too stable beside N₂. So an azide can seem stable though the real one would release energy by giving off N₂.", "Without a U, the gap in r²SCAN+rVV10 of a compound with moments on an open d shell can be several times too narrow.", "r²SCAN+rVV10 can choose the wrong magnetic order, or give one to a crystal that really has none."], "caution": "Some of these results are doubtful; see the notes after them.", "values": {"electron_mass_mₑ": 8.0, "electron_masses_by_direction_mₑ": {"at 4° from a": 3.7, "at 18° from [011]": 17, "at 12° from [01−1]": 23}, "electron_density_of_states_mass_mₑ": 7.7, "effective_density_of_conduction_states_at_300_K_per_cm3": 5.3e+20, "distance_to_the_next_conduction_band_of_its_spin_eV": 0.01, "hole_mass_mₑ": 8.4, "hole_masses_by_direction_mₑ": {"along b": 2.9, "at 20° from [111]": "over 50", "at 7° from [10−1]": "over 50"}, "hole_density_of_states_mass_mₑ": 8.1, "effective_density_of_valence_states_at_300_K_per_cm3": 5.7e+20, "distance_to_the_next_valence_band_of_its_spin_eV": 0.16}, "structure": {"cell": {"a": 6.96, "b": 6.993, "c": 7.957, "alpha": 105.83, "beta": 95.57, "gamma": 101.64}, "sites": [["Co", "2i", 0.0613, 0.0427, 0.2179], ["C", "2i", 0.2697, 0.7711, 0.3375], ["C", "2i", 0.3022, 0.8096, 0.7923], ["C", "2i", 0.3792, 0.1054, 0.7169], ["C", "2i", 0.4247, 0.9108, 0.279], ["C", "2i", 0.4985, 0.797, 0.8017], ["O", "2i", 0.097, 0.8083, 0.3266], ["O", "2i", 0.1374, 0.292, 0.4456], ["O", "2i", 0.3196, 0.6396, 0.3979], ["N", "2i", 0.0551, 0.1992, 0.03], ["N", "2i", 0.1577, 0.3503, 0.0129], ["N", "2i", 0.2425, 0.9667, 0.7564], ["N", "2i", 0.2539, 0.4926, 0.9902], ["N", "2i", 0.3639, 0.0603, 0.23], ["H", "2i", 0.0489, 0.2922, 0.5344], ["H", "2i", 0.1934, 0.4313, 0.44], ["H", "2i", 0.1919, 0.6939, 0.8193], ["H", "2i", 0.333, 0.2285, 0.6787], ["H", "2i", 0.4575, 0.3303, 0.1662]], "relaxed_in": "r²SCAN+rVV10", "starting_structure": "a measured one from the Crystallography Open Database"}, "ground_state": {"method": "r²SCAN+rVV10", "program": "dft", "energy_above_hull_meV_per_atom": 248, "magnetic_order": "antiferromagnetic"}, "notes_on_the_results": {"notes": ["Holes: 2.88 mₑ along b, 120 at 20° from [111] and 7300 at 7° from [10−1], with a harmonic mean of 8.44. Their density-of-states mass, with all bands and valleys, is 8.05 mₑ. At the edge's own wavevector, the next band of its spin lies 0.27 eV lower. Among the states within 0.1 eV of the edge, that vertical distance falls to about 0.16 eV.", "The gap of these bands, 1.33 eV, is well under HSE06's, 2.69, but HSE06 can overstate the gaps of such compounds, so either may be the nearer.", "The magnetic cell is twice as large as the crystal's primitive cell. That folds the bands, so the next band can be the same one, brought from another wavevector."]}, "run_times": {"this_property": ["r²SCAN+rVV10 single point with band energies, 5 runs (76 atoms, 60 k-points, spin-polarised): from 59 s (bands at 1 k-point) to 5.5 min (bands at 320 k-points) on 16 vCPUs (AMD EPYC), summing to 18 min.", "BoltzTraP2, band interpolation and Boltzmann transport (76 atoms, 24 bands, 294 irreducible k-points): 5 s on 4 vCPUs (Intel Xeon).", "Together these used 4.7 vCPU-hours."]}}